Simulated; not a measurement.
{"step": "RhCl* → Rh* + Cl*", "covered_by": "Si*, 25 in the cell, or 23.4 a nm²", "face": "Rh(211)", "about": "Part of a network of reactions for the thermal atomic layer deposition of Rh on itself. The slab was cut from the crystal at rev-vdW-DF2's lattice (a = 3.811 Å), and is 8.4 Å thick, with its lowest 50% of atoms held. It has (111) terraces three atoms wide, between (100) steps. In rev-vdW-DF2's tests of this slab with Cl, CO and an adatom, a finer k-mesh than the energies' moved an energy of adsorption by up to 0.02 eV (1.3%), a wider cell (where the site was the same) by 0.006 eV (0.4%), and more held layers by 0.03 eV (1.7%), where the percentages are of those energies' mean size. The clean slab has no moment in rev-vdW-DF2, but r²SCAN+rVV10 has a magnetic state that is 2 meV an atom lower, which isn't used.", "method": "Plane-wave PAW DFT in our DFT code. rev-vdW-DF2 made the structures and vibrations, from starts that learned potentials proposed, and r²SCAN+rVV10, optB88-vdW and RPBE are single points on those structures. optB88-vdW is close kin to rev-vdW-DF2, so their agreement shows little. RPBE has no dispersion, so it binds large fragments too weakly, to the slab and to each other. A star marks what is adsorbed. Energies are electronic, with no zero-point energy unless they say so. PET-MAD ran with D3 dispersion. The slab is Rh72, with its lowest 36 atoms held, in a cell of 1.07 nm² by 27.5 Å, with a dipole correction. Its k-mesh is 2×2 shifted for structures and 3×3 for energies, which are extrapolated from a Gaussian smearing of 0.2 eV. Each energy had a search for lower electronic states. rev-vdW-DF2's also tested for a magnet, and the other methods have spin only where it found one. In a bond or a structure the slab's atoms are marked (s) and the layer's (l), and z is from the slab's highest atom under the layer alone. Atoms count as bonded within 1.22 times the sum of their covalent radii plus 0.1 Å, and hollows of different stacking aren't told apart. Wavenumbers are with the slab held still, so by the reduced mass the stretch of a bond to one of its atoms is too low, by up to about half where that atom is much the lighter. The layer is held still too, so the stretch of a heavy atom's bond to one of its light atoms can be several times too low. The layer serves as the surface. Its atoms stay near their places in the lowest arrangement found in which all touch the slab, and none of the slab's moves by over about 1.8 Å. Each energy is taken against that layer alone. Whatever the equation names is added to the whole layer. Whether such a layer would form, or last at a process's temperature, isn't tested here. Each reactant and product is at its lowest found, in a cell of its own with the whole layer.", "the_layer_alone_in_rev-vdW-DF2": {"copies_by_their_bonds": {"Si to 1 Rh": 9, "Si to 3 Rh": 5, "Si to 2 Rh": 5, "Si to 5 Rh": 4, "Si to 6 Rh": 2}, "contacts_of_bonding_length_between_copies": {"Si–Si": 55}, "copies_under_a_slab_atom": 2, "it_rebuilds_the_face": "It moves atoms of the slab by up to about 1.8 Å."}, "search": "The learned potential PET-MAD began 18 scans and 40 guesses with the bonds half made, and refined the lowest. DFT tried 2 of its lowest paths, and a lower one may exist. Moves between sites are taken to be faster than the step.", "known_errors": ["Against 15 barriers of small molecules on Ru, Rh, Ir and NiAl, derived from measurements (three are those of functionals that match molecular beams, one of them RPBE), the mean absolute error was 0.41 eV (46% of the mean size) in rev-vdW-DF2, 0.50 (55%) in r²SCAN+rVV10, 0.35 (39%) in optB88-vdW and 0.16 (18%) in RPBE. On average rev-vdW-DF2 put the 7 from the gas 0.56 eV (77%) too low, the 5 splittings on the surface 0.29 eV (31%) too low and the 3 recombinations 0.28 eV (22%) too high. In rev-vdW-DF2, 29 differences between them of over 0.2 eV (0.87 on average) were 58% off, and 86% had the right sign. So rev-vdW-DF2 missed our pass mark (0.2 eV and 25%, with differences under 50% off and 85% right in sign). RPBE met it. Trends between faces are barely tested. No measured case had a halogen, a precursor or a large ligand, or was on Mo or a silicide.", "In all 26 whole reactions that were checked against tabulated enthalpies (of metal halides, carbonyls and RuO₄), all four methods put the way from the gaseous precursor to the film too far uphill, by a mean 1.6 to 1.9 eV a molecule (47% to 57% of the mean size). Their spread doesn't show this error, and how it's shared among the steps is unknown.", "That check is of clean faces. Among spectators only two values were checked, water's binding among O on Ru and CO's barrier to burning among O on Rh (with 0.44 of a layer, against the measured 0.5), and the mean absolute error was 0.18 eV (20% of the mean size) in rev-vdW-DF2, 0.33 (37%) in r²SCAN+rVV10, 0.18 (21%) in optB88-vdW and 0.27 (30%) in RPBE. These are too few for a pass.", "A lower arrangement may exist. A fragment that is no step's reactant has seldom had such a start.", "Of 161 random states and tops on covered faces, a search twice as long from another seed found one lower by over 0.1 eV for 29 (18%), by 1.12 eV at most, and only a higher one for 25. It found one for 1 of the 2 that had none.", "In 14 random cases with no spin in the narrower cells, VASP's r²SCAN+rVV10 gave the saddles' heights over their two ends within 0.008 eV of this program's on average (1.0% of their mean size), and 0.04 eV at worst."], "outcome": "On the lowest proposed path DFT couldn't converge this step's saddle, so the barrier is only an estimate, which may be too high or too low. The top is no stationary point: DFT relaxed it with its reacting coordinates held where PET-MAD's path was highest, and with springs on any other bond within the adsorbate that was about to part. ", "top_above_the_products_eV": {"clean": {"rev-vdW-DF2": 0.26, "r²SCAN+rVV10": 0.24, "optB88-vdW": 0.26, "RPBE": 0.31}}, "in_rev-vdW-DF2": {"apart": {"Rh*": "Rh to 6 Si", "Cl*": "Cl to 1 Si"}, "at_the_top": {"bonds_to_the_slab_Å": {"Rh1–Si(l)": [2.29, 2.35, 2.37, 2.38, 2.4], "Cl2–Si(l)": [2.18]}, "own_bonds_Å": {"Rh1–Cl2": 2.75}, "bader_charge_e": -1.67, "bader_charges_e": {"Rh1": -1.0, "Cl2": -0.67}, "work_function_eV": {"the_layer_alone": 4.71, "with_it": 4.9}, "wavenumbers_cm-1": "64 90 154 186 194 269", "structure_Å": "Rh1 0.00 0.00 1.94; Cl2 -2.16 0.74 3.47; Si(l) -0.53 -2.24 1.33; Si(l) 0.44 0.74 -0.26; Si(l) 2.06 -0.99 1.85; Si(l) 1.11 2.06 2.17; Si(l) -2.25 0.54 1.30"}}, "notes": ["RhCl* has no energy on this layer, as no state was found in which both stay whole.", "Where a top lies below the reactants or the products, the barrier is only the rise to the higher of those."], "doubts": ["Some of these results are doubtful; see the notes after them."], "notes_on_the_results": {"doubts": ["Rh* moves distant atoms of the slab or the layer by up to 1.48 Å, so its energy may include a change of the face itself.", "In rev-vdW-DF2 1 of 2 starts of Rh* didn't stay as they were. The lowest of those moved an atom of the surface by 2.1 Å, 0.08 eV below the given state, which may be short-lived.", "Cl* moves distant atoms of the slab or the layer by up to 1.39 Å, so its energy may include a change of the face itself.", "In rev-vdW-DF2 1 of 4 starts of Cl* didn't stay as they were. The lowest of those moved an atom of the surface by 1.9 Å, 2.07 eV below the given state, which may be short-lived.", "The top moves distant atoms of the slab or the layer by up to 2.33 Å, so its energy may include a change of the face itself."]}, "run_times": ["a search for a fragment's layers with the learned potential PET-MAD (97 atoms): 4,339 s on 16 vCPUs (AMD EPYC).", "anneals by molecular dynamics, and relaxations with a learned potential, and not DFT (97 atoms): 115 s on one shared H100.", "relaxations with a learned potential, and not DFT (97 atoms): 2 s on one shared H100.", "rev-vdW-DF2 relaxation of a slab in our DFT code, 5 runs (97 atoms): 125 to 412 s each on 16 vCPUs (AMD EPYC, Intel Xeon).", "rev-vdW-DF2 single point on a slab in our DFT code, with a search for lower electronic states, 6 runs (97 to 99 atoms): 32 to 852 s each on 16 vCPUs (AMD EPYC, Intel Xeon).", "a search for a fragment's poses with the learned potential PET-MAD (99 atoms): 793 s on 16 vCPUs (Intel Xeon).", "a search for a step's saddles with the learned potential PET-MAD (99 atoms): 2,661 s on 16 vCPUs (Intel Xeon).", "rev-vdW-DF2 search for a saddle and its ends in our DFT code, with the learned potential PET-MAD choosing the steps (99 atoms): 4,450 s on 16 vCPUs (Intel Xeon).", "r²SCAN+rVV10 single point on a slab in our DFT code, with a search for lower electronic states, 3 runs (97 to 99 atoms): 173 to 255 s each on 16 vCPUs (AMD EPYC).", "optB88-vdW single point on a slab in our DFT code, with a search for lower electronic states, 3 runs (97 to 99 atoms): 92 to 188 s each on 16 vCPUs (AMD EPYC, Intel Xeon).", "RPBE single point on a slab in our DFT code, with a search for lower electronic states, 3 runs (97 to 99 atoms): 57 to 250 s each on 16 vCPUs (AMD EPYC, Intel Xeon).", "rev-vdW-DF2 force constants of an adsorbate by finite differences in our DFT code (99 atoms): 321 s on 16 vCPUs (AMD EPYC)."]}